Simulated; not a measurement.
{"formula": "Sc3Pd12In", "space_group": "P4/mmm", "property": "Bader charges", "method": {"name": "r²SCAN, with Bader's analysis of the density", "program": "our DFT code", "known_error": "In our tests on over 100 crystals, our DFT code's and VASP's mean charges of an element differed by 0.01 e in the median, and by about 0.3 e at most, in perchlorates, where our DFT code's match a calculation with all the electrons."}, "notes": ["Sites are numbered by element in the order of the structure's list, and are given only where an element's atoms differ by 0.05 e or more.", "A Bader charge is not an oxidation state: in a salt it's usually smaller, and in an alloy it also counts how the atoms share the space.", "Our own script averages the atoms' charges, and gives any maximum of the density on a bond between two like atoms of a non-metal or metalloid to those atoms.", "Electrons between the atoms, as in an electride, count as an atom's unless the density has a maximum there."], "values": {"mean_charges_e": {"Sc": 1.66, "Pd": -0.49, "In": 0.83}, "charges_of_unlike_sites_e": {"Pd1": -0.54, "Pd2": -0.31, "Pd3": -0.54, "Pd4": -0.55, "Pd5": -0.43}, "mean_basin_volumes_Å3": {"Sc": 9.9, "Pd": 17.3, "In": 14.7}}, "structure": {"cell": {"a": 3.978, "c": 15.944}, "sites": [["Sc", "1a", 0, 0, 0], ["Sc", "2g", 0, 0, 0.2496], ["Pd", "1c", 0.5, 0.5, 0], ["Pd", "1d", 0.5, 0.5, 0.5], ["Pd", "2h", 0.5, 0.5, 0.2484], ["Pd", "4i", 0, 0.5, 0.1241], ["Pd", "4i", 0, 0.5, 0.3728], ["In", "1b", 0, 0, 0.5]], "relaxed_in": "r²SCAN", "starting_structure": "a calculated one from the Alexandria database"}, "ground_state": {"method": "r²SCAN", "program": "our DFT code", "energy_above_hull_meV_per_atom": 3, "magnetic_order": "none"}, "run_times": {"this_property": ["Our DFT code, r²SCAN single point with Bader charges (16 atoms, 864 k-points): 15 s on 16 vCPUs (AMD EPYC)."]}}